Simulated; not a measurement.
{"material": "amorphous Si₄₆Sn₁₅Te₃₉", "nominal_atomic_percent": {"Si": 46.0, "Sn": 15.0, "Te": 39.0}, "how_its_cells_were_made": "A learned potential (a NEP) cooled 6 melts of about 100 atoms (starting temperature 1200 K) at 0.7 K/ps, under 0.3 GPa, and another, PET-MAD, annealed them. VASP, in r²SCAN+rVV10 without spin, then relaxed each glass's atoms and volume at 0 K. The melts were cooled under a load, which was chosen to bring six trial glasses near their measured densities. So fast a quench leaves more disorder than a real glass has, and the composition may really crystallise or unmix.", "cell": "Number 1 of 6. One cell's values scatter about the glass's.", "atoms_in_the_cell": {"Si": 46, "Sn": 15, "Te": 39}, "structure": {"method": "A learned potential's quench, last relaxed in r²SCAN+rVV10 by our DFT code.", "cubic_cell_side_angstrom": 14.266, "positions_angstrom": {"Si": [[10.53, 1.08, 6.66], [4.76, 8.85, 11.57], [2.22, 10.29, 8.77], [3.02, 4.94, 10.73], [14.18, 10.25, 9.18], [0.28, 10.38, 11.6], [1.95, 3.23, 11.91], [3.7, 10.27, 13.15], [1.08, 13.77, 12.28], [3.19, 12.12, 9.85], [4.46, 5.28, 1.76], [3.3, 0.18, 9.27], [1.7, 6.92, 10.7], [2.98, 8.76, 0.58], [0.37, 4.61, 4.14], [11.84, 12.9, 9.9], [12.81, 11.27, 12.99], [2.45, 4.18, 1.32], [7.08, 6.44, 3.35], [6.58, 10.0, 10.73], [6.5, 8.47, 2.31], [8.58, 9.25, 1.43], [12.94, 13.38, 12.0], [4.92, 7.44, 0.87], [9.23, 6.05, 0.37], [0.87, 7.77, 0.32], [12.69, 8.36, 9.28], [5.0, 5.06, 11.98], [5.71, 7.13, 12.93], [14.16, 0.14, 7.58], [5.14, 3.14, 13.33], [7.52, 11.07, 12.61], [1.66, 1.19, 10.72], [11.06, 9.83, 12.37], [12.8, 1.19, 5.88], [8.11, 7.27, 12.98], [2.22, 11.7, 11.96], [6.1, 3.68, 1.12], [13.33, 12.28, 8.24], [0.63, 5.44, 0.52], [2.95, 2.63, 13.92], [8.59, 6.42, 10.87], [7.98, 4.86, 1.88], [0.44, 8.14, 12.32], [8.94, 9.42, 13.4], [3.29, 8.37, 9.76]], "Sn": [[10.13, 9.78, 5.02], [10.74, 5.15, 5.01], [8.05, 1.26, 13.99], [9.74, 2.84, 11.57], [10.62, 13.36, 1.33], [6.8, 13.28, 6.32], [2.34, 12.65, 4.68], [13.83, 2.05, 1.32], [6.74, 5.52, 7.81], [14.06, 8.75, 2.73], [5.47, 9.61, 4.71], [7.44, 2.4, 4.68], [5.99, 0.83, 9.0], [13.75, 9.09, 6.09], [2.69, 4.5, 8.05]], "Te": [[1.97, 2.77, 3.38], [9.48, 3.34, 7.01], [9.6, 3.23, 2.9], [4.18, 7.09, 7.72], [12.31, 11.82, 5.98], [2.32, 0.56, 6.92], [13.47, 3.68, 6.2], [5.15, 3.05, 7.26], [8.39, 6.99, 5.41], [13.81, 1.8, 9.47], [10.49, 10.71, 10.01], [13.02, 0.25, 3.56], [5.78, 0.99, 12.19], [9.13, 13.04, 12.76], [4.95, 5.38, 4.24], [11.86, 1.03, 13.23], [0.09, 6.38, 8.83], [12.21, 7.54, 12.09], [5.65, 11.46, 0.03], [7.05, 4.39, 10.6], [7.81, 10.59, 6.55], [8.81, 11.41, 2.65], [12.99, 4.97, 2.22], [10.8, 4.32, 13.83], [1.46, 6.77, 4.49], [13.06, 11.66, 1.19], [11.32, 7.8, 7.16], [7.96, 8.32, 9.29], [10.02, 0.26, 9.07], [5.63, 11.7, 9.16], [10.5, 5.22, 9.85], [5.24, 12.51, 3.99], [5.97, 1.35, 2.12], [14.01, 4.21, 12.7], [9.14, 14.19, 4.81], [2.46, 10.1, 2.69], [2.04, 0.3, 0.28], [10.55, 7.66, 1.88], [2.55, 10.18, 6.28]]}}, "density": {"method": "The volume that VASP's r²SCAN+rVV10 gave after the learned potential's quench.", "known_error": "It was about 4% under the measured density in 32 chalcogenide glasses and films.", "g_per_cm3": 4.6}, "thermal_conductivity": {"method": "Calculated by the harmonic theory of Allen and Feldman, in r²SCAN+rVV10 without spin, by our plane-wave PAW DFT code. That relaxed the cell's atoms again at its volume, to 0.003 eV/Å, and found its force constants by perturbation theory, at 300 eV and Γ. They were interpolated to 4×4×4 wavevectors. The long-ranged forces of the Born charges are left out in this cell, where the filled and empty levels at that k-point, which may be a defect's, lie within 0.5 eV, and the levels there are smeared by 0.05 eV. A mode's diffusivity sums its couplings to the others by the heat flux, and we gave that sum's delta function a Gaussian's standard deviation of 0.43 meV, which is four spacings of the lower half of the modes. The modes have Bose–Einstein statistics, and the structure is frozen at every temperature. Anharmonicity, the long free paths of sound waves, any electrons' heat and a film's interfaces are left out.", "known_error": "It usually reads low, and it failed its check on changes. For about 35 chalcogenide glasses and films at room temperature, it gave a median of about 0.75 of the measured value, and 0.6 to 1.15 for eight in ten. Most bulk selenides read about 0.7, as did Ge₂Sb₂Te₅, the best-measured film, while one laboratory's films and two Te-rich glasses mostly read high. It followed the changes among bulk Ge–Ga–Se glasses, but among like tellurides it did worse than assuming none. Other temperatures are unchecked, and many such glasses soften or crystallise below 600 K.", "at_300_k_w_per_m_k": 0.169, "along_x_y_and_z_at_300_k_w_per_m_k": [0.173, 0.188, 0.146], "by_temperature_w_per_m_k": {"100 K": 0.141, "150 K": 0.155, "200 K": 0.162, "250 K": 0.166, "300 K": 0.169, "400 K": 0.172, "500 K": 0.173, "600 K": 0.174}}, "run_times": ["r²SCAN+rVV10 relaxation, perturbation theory and Allen–Feldman sums in our DFT code (100 atoms): 625 s on 16 vCPUs (AMD EPYC)."]}